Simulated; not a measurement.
{"material": "amorphous Ga₀.₇Zr₀.₃O₁.₆₅ on GaN", "family": "amorphous insulators on GaN and silicon carbide", "design": {"channel": "GaN", "host": "Ga", "guest": "Zr", "share": 0.3, "nitrogen": 0}, "what": "one periodic stack of amorphous Ga₀.₇Zr₀.₃O₁.₆₅ and GaN(0001), with two interfaces", "formula": "Ga152Zr14H18N120O85", "method": "Quenched from the melt with the learned potential PET-MAD, and partly relaxed in r²SCAN with the channel's inner planes held. The barriers use this stack's line-up, HSE06 edges for the channel, and dielectric-dependent PBE0 edges for the vibrating glass. The channel is two mirrored halves, whose backs are capped with hydrogen and face each other across a gap.", "check_against_measurements": {"summary": "Barriers for holes were compared with 18 photoemission values from three groups, mostly of simple oxides on GaN. A change of insulator within one group's values was 0.63 eV off, against 1.03 eV for predicting no change, but among the metal oxides alone it was hardly better than predicting no change. Barriers for electrons failed the same check (1.6 eV off, no better than no change), and oxynitrides, the interface's own dipole and the other properties are unchecked.", "properties": {"barrier for holes": {"bar": "missed, with an error in a change of 0.63 eV, where 0.5 was allowed and predicting no change gives 1.03", "least_change_taken_as_resolved": "0.65 eV"}}, "failed": {"barrier for electrons": "an error in a change of 1.63 eV, against a bar of 0.50 and 1.60 for predicting no change"}}, "known_limit": "Against 12 measured cases on GaN and SiC, ten of this method's conduction edges were within about 0.8 eV, as often high as low. MgO's was about 3 eV too low, and that of an oxide of Al and Ti 1.5 eV too high. So a change in the barrier for electrons between insulators was no better than predicting none.", "caveats": ["By our own rule, a cell is partly crystallised if its cations' strongest Bragg peak is over half a perfect crystal's. Glassy ones have 0.15 to 0.4 of it, and some lie between.", "The hybrid's gaps of these glasses can miss those of real films by about 2 eV either way. Silica's is 9.9 eV against a measured 8.9 (Afanas'ev and Stesmans, 2000), and MgO's barriers on GaN are 2.3 eV for holes and 0.1 for electrons, against a measured 1.2 and 2.8 (Supardan and colleagues, 2019)."], "against_photoemission": "This very pair wasn't compared. In the check's Ga₂O₃ on GaN, the insulator's conduction edge over the channel's valence edge is 0.38 eV below one group's measured value, and the barrier for holes is within 0.1 eV of one group's measured value. This design may miss by another amount.", "quench_ps": 13.8, "partly_crystallised": false, "strongest_bragg_peak_of_the_cations": 0.464, "barriers_ev": {"electrons": 0.906, "holes": 1.242}, "r2scan_gap_at_one_k_point_ev": 2.389, "largest_force_left_ev_angstrom": 0.128, "structure_from_learned_potential": {"lattice_angstrom": [[9.567, 5.524, 0.0], [-9.567, 5.524, 0.0], [0.0, 0.0, 48.576]], "sites_fractional": [["Ga", 0.0014, 0.5007, 0.5782], ["Ga", 0.1633, 0.8332, 0.5742], ["Ga", 0.9974, 0.9993, 0.5772], ["Ga", 0.1661, 0.3332, 0.5784], ["Ga", 0.3289, 0.6624, 0.5772], ["Ga", 0.3337, 0.1702, 0.5759], ["Ga", 0.5004, 0.501, 0.578], ["Ga", 0.6636, 0.8309, 0.577], ["Ga", 0.4961, 0.9966, 0.5762], ["Ga", 0.6661, 0.3324, 0.5806], ["Ga", 0.8299, 0.6667, 0.5771], ["Ga", 0.8323, 0.1635, 0.5782], ["N", 0.1637, 0.6652, 0.5635], ["N", 0.3331, 0.0025, 0.5634], ["N", 0.164, 0.1677, 0.5641], ["N", 0.3311, 0.4976, 0.5646], ["N", 0.4948, 0.8291, 0.5638], ["N", 0.5038, 0.3349, 0.5648], ["N", 0.6639, 0.6656, 0.564], ["N", 0.8321, 0.9988, 0.5641], ["N", 0.6659, 0.1661, 0.5657], ["N", 0.8324, 0.4972, 0.5654], ["N", 0.9958, 0.8335, 0.5636], ["N", 0.9987, 0.3322, 0.5655], ["Ga", 0.1662, 0.6658, 0.5237], ["Ga", 0.3338, 0.0008, 0.5235], ["Ga", 0.166, 0.167, 0.5241], ["Ga", 0.3331, 0.4995, 0.5244], ["Ga", 0.4992, 0.8324, 0.524], ["Ga", 0.5016, 0.334, 0.5245], ["Ga", 0.6661, 0.6665, 0.5241], ["Ga", 0.8333, 0.9999, 0.5242], ["Ga", 0.667, 0.1675, 0.5248], ["Ga", 0.8331, 0.4991, 0.5249], ["Ga", 0.9988, 0.8334, 0.5237], ["Ga", 0.0, 0.3332, 0.5247], ["N", 0.0, 0.5, 0.511], ["N", 0.1667, 0.8333, 0.511], ["N", 0.0, 0.0, 0.511], ["N", 0.1667, 0.3333, 0.511], ["N", 0.3333, 0.6667, 0.511], ["N", 0.3333, 0.1667, 0.511], ["N", 0.5, 0.5, 0.511], ["N", 0.6667, 0.8333, 0.511], ["N", 0.5, 0.0, 0.511], ["N", 0.6667, 0.3333, 0.511], ["N", 0.8333, 0.6667, 0.511], ["N", 0.8333, 0.1667, 0.511], ["Ga", 0.0, 0.5, 0.4707], ["Ga", 0.1667, 0.8333, 0.4707], ["Ga", 0.0, 0.0, 0.4707], ["Ga", 0.1667, 0.3333, 0.4707], ["Ga", 0.3333, 0.6667, 0.4707], ["Ga", 0.3333, 0.1667, 0.4707], ["Ga", 0.5, 0.5, 0.4707], ["Ga", 0.6667, 0.8333, 0.4707], ["Ga", 0.5, 0.0, 0.4707], ["Ga", 0.6667, 0.3333, 0.4707], ["Ga", 0.8333, 0.6667, 0.4707], ["Ga", 0.8333, 0.1667, 0.4707], ["N", 0.1667, 0.6667, 0.4575], ["N", 0.3333, 1.0, 0.4575], ["N", 0.1667, 0.1667, 0.4575], ["N", 0.3333, 0.5, 0.4575], ["N", 0.5, 0.8333, 0.4575], ["N", 0.5, 0.3333, 0.4575], ["N", 0.6667, 0.6667, 0.4575], ["N", 0.8333, 1.0, 0.4575], ["N", 0.6667, 0.1667, 0.4575], ["N", 0.8333, 0.5, 0.4575], ["N", 0.0, 0.8333, 0.4575], ["N", 1.0, 0.3333, 0.4575], ["Ga", 0.1667, 0.6667, 0.4172], ["Ga", 0.3333, 1.0, 0.4172], ["Ga", 0.1667, 0.1667, 0.4172], ["Ga", 0.3333, 0.5, 0.4172], ["Ga", 0.5, 0.8333, 0.4172], ["Ga", 0.5, 0.3333, 0.4172], ["Ga", 0.6667, 0.6667, 0.4172], ["Ga", 0.8333, 1.0, 0.4172], ["Ga", 0.6667, 0.1667, 0.4172], ["Ga", 0.8333, 0.5, 0.4172], ["Ga", 0.0, 0.8333, 0.4172], ["Ga", 1.0, 0.3333, 0.4172], ["N", 0.0, 0.5, 0.404], ["N", 0.1667, 0.8333, 0.404], ["N", 0.0, 0.0, 0.404], ["N", 0.1667, 0.3333, 0.404], ["N", 0.3333, 0.6667, 0.404], ["N", 0.3333, 0.1667, 0.404], ["N", 0.5, 0.5, 0.404], ["N", 0.6667, 0.8333, 0.404], ["N", 0.5, 0.0, 0.404], ["N", 0.6667, 0.3333, 0.404], ["N", 0.8333, 0.6667, 0.404], ["N", 0.8333, 0.1667, 0.404], ["Ga", 0.0, 0.5, 0.3637], ["Ga", 0.1667, 0.8333, 0.3637], ["Ga", 0.0, 0.0, 0.3637], ["Ga", 0.1667, 0.3333, 0.3637], ["Ga", 0.3333, 0.6667, 0.3637], ["Ga", 0.3333, 0.1667, 0.3637], ["Ga", 0.5, 0.5, 0.3637], ["Ga", 0.6667, 0.8333, 0.3637], ["Ga", 0.5, 0.0, 0.3637], ["Ga", 0.6667, 0.3333, 0.3637], ["Ga", 0.8333, 0.6667, 0.3637], ["Ga", 0.8333, 0.1667, 0.3637], ["N", 0.1667, 0.6667, 0.3506], ["N", 0.3333, 1.0, 0.3506], ["N", 0.1667, 0.1667, 0.3506], ["N", 0.3333, 0.5, 0.3506], ["N", 0.5, 0.8333, 0.3506], ["N", 0.5, 0.3333, 0.3506], ["N", 0.6667, 0.6667, 0.3506], ["N", 0.8333, 1.0, 0.3506], ["N", 0.6667, 0.1667, 0.3506], ["N", 0.8333, 0.5, 0.3506], ["N", 0.0, 0.8333, 0.3506], ["N", 1.0, 0.3333, 0.3506], ["H", 0.3333, 1.0, 0.3296], ["H", 0.1667, 0.1667, 0.3296], ["H", 0.3333, 0.5, 0.3296], ["H", 0.5, 0.8333, 0.3296], ["H", 0.6667, 0.6667, 0.3296], ["H", 0.6667, 0.1667, 0.3296], ["H", 0.8333, 0.5, 0.3296], ["H", 0.0, 0.8333, 0.3296], ["H", 1.0, 0.3333, 0.3296], ["Ga", 0.997, 0.4946, 0.9989], ["Ga", 0.1666, 0.8349, 0.0007], ["Ga", 0.998, 0.998, 0.9999], ["Ga", 0.1672, 0.3376, 0.9998], ["Ga", 0.3352, 0.6655, 0.0003], ["Ga", 0.3372, 0.1687, 0.0004], ["Ga", 0.5014, 0.5006, 0.0009], ["Ga", 0.672, 0.8378, 0.0018], ["Ga", 0.5002, 0.9995, 0.0028], ["Ga", 0.6664, 0.3361, 0.9989], ["Ga", 0.8385, 0.6693, 0.9988], ["Ga", 0.8342, 0.1656, 0.9991], ["N", 0.1655, 0.6646, 0.0116], ["N", 0.3329, 0.0011, 0.0142], ["N", 0.1678, 0.1681, 0.0114], ["N", 0.3348, 0.5004, 0.0139], ["N", 0.5004, 0.8318, 0.0144], ["N", 0.5016, 0.3342, 0.0137], ["N", 0.6708, 0.6678, 0.0123], ["N", 0.8367, 0.0035, 0.0145], ["N", 0.6684, 0.17, 0.0123], ["N", 0.8337, 0.501, 0.0127], ["N", 0.0003, 0.8333, 0.0138], ["N", 0.9994, 0.3322, 0.0135], ["Ga", 0.1662, 0.666, 0.0528], ["Ga", 0.3329, 0.0002, 0.054], ["Ga", 0.1667, 0.1669, 0.0527], ["Ga", 0.3334, 0.4999, 0.0536], ["Ga", 0.4999, 0.8326, 0.054], ["Ga", 0.5006, 0.3333, 0.0536], ["Ga", 0.6678, 0.6668, 0.0531], ["Ga", 0.8342, 0.0011, 0.0538], ["Ga", 0.668, 0.1681, 0.0531], ["Ga", 0.8335, 0.5003, 0.0529], ["Ga", 0.9996, 0.8331, 0.0535], ["Ga", 0.9998, 0.3331, 0.0532], ["N", 0.0, 0.5, 0.0666], ["N", 0.1667, 0.8333, 0.0666], ["N", 0.0, 0.0, 0.0666], ["N", 0.1667, 0.3333, 0.0666], ["N", 0.3333, 0.6667, 0.0666], ["N", 0.3333, 0.1667, 0.0666], ["N", 0.5, 0.5, 0.0666], ["N", 0.6667, 0.8333, 0.0666], ["N", 0.5, 0.0, 0.0666], ["N", 0.6667, 0.3333, 0.0666], ["N", 0.8333, 0.6667, 0.0666], ["N", 0.8333, 0.1667, 0.0666], ["Ga", 0.0, 0.5, 0.1069], ["Ga", 0.1667, 0.8333, 0.1069], ["Ga", 0.0, 0.0, 0.1069], ["Ga", 0.1667, 0.3333, 0.1069], ["Ga", 0.3333, 0.6667, 0.1069], ["Ga", 0.3333, 0.1667, 0.1069], ["Ga", 0.5, 0.5, 0.1069], ["Ga", 0.6667, 0.8333, 0.1069], ["Ga", 0.5, 0.0, 0.1069], ["Ga", 0.6667, 0.3333, 0.1069], ["Ga", 0.8333, 0.6667, 0.1069], ["Ga", 0.8333, 0.1667, 0.1069], ["N", 0.1667, 0.6667, 0.1201], ["N", 0.3333, 1.0, 0.1201], ["N", 0.1667, 0.1667, 0.1201], ["N", 0.3333, 0.5, 0.1201], ["N", 0.5, 0.8333, 0.1201], ["N", 0.5, 0.3333, 0.1201], ["N", 0.6667, 0.6667, 0.1201], ["N", 0.8333, 1.0, 0.1201], ["N", 0.6667, 0.1667, 0.1201], ["N", 0.8333, 0.5, 0.1201], ["N", 0.0, 0.8333, 0.1201], ["N", 1.0, 0.3333, 0.1201], ["Ga", 0.1667, 0.6667, 0.1604], ["Ga", 0.3333, 1.0, 0.1604], ["Ga", 0.1667, 0.1667, 0.1604], ["Ga", 0.3333, 0.5, 0.1604], ["Ga", 0.5, 0.8333, 0.1604], ["Ga", 0.5, 0.3333, 0.1604], ["Ga", 0.6667, 0.6667, 0.1604], ["Ga", 0.8333, 1.0, 0.1604], ["Ga", 0.6667, 0.1667, 0.1604], ["Ga", 0.8333, 0.5, 0.1604], ["Ga", 0.0, 0.8333, 0.1604], ["Ga", 1.0, 0.3333, 0.1604], ["N", 0.0, 0.5, 0.1736], ["N", 0.1667, 0.8333, 0.1736], ["N", 0.0, 0.0, 0.1736], ["N", 0.1667, 0.3333, 0.1736], ["N", 0.3333, 0.6667, 0.1736], ["N", 0.3333, 0.1667, 0.1736], ["N", 0.5, 0.5, 0.1736], ["N", 0.6667, 0.8333, 0.1736], ["N", 0.5, 0.0, 0.1736], ["N", 0.6667, 0.3333, 0.1736], ["N", 0.8333, 0.6667, 0.1736], ["N", 0.8333, 0.1667, 0.1736], ["Ga", 0.0, 0.5, 0.2139], ["Ga", 0.1667, 0.8333, 0.2139], ["Ga", 0.0, 0.0, 0.2139], ["Ga", 0.1667, 0.3333, 0.2139], ["Ga", 0.3333, 0.6667, 0.2139], ["Ga", 0.3333, 0.1667, 0.2139], ["Ga", 0.5, 0.5, 0.2139], ["Ga", 0.6667, 0.8333, 0.2139], ["Ga", 0.5, 0.0, 0.2139], ["Ga", 0.6667, 0.3333, 0.2139], ["Ga", 0.8333, 0.6667, 0.2139], ["Ga", 0.8333, 0.1667, 0.2139], ["N", 0.1667, 0.6667, 0.227], ["N", 0.3333, 1.0, 0.227], ["N", 0.1667, 0.1667, 0.227], ["N", 0.3333, 0.5, 0.227], ["N", 0.5, 0.8333, 0.227], ["N", 0.5, 0.3333, 0.227], ["N", 0.6667, 0.6667, 0.227], ["N", 0.8333, 1.0, 0.227], ["N", 0.6667, 0.1667, 0.227], ["N", 0.8333, 0.5, 0.227], ["N", 0.0, 0.8333, 0.227], ["N", 1.0, 0.3333, 0.227], ["H", 0.3333, 1.0, 0.248], ["H", 0.1667, 0.1667, 0.248], ["H", 0.3333, 0.5, 0.248], ["H", 0.5, 0.8333, 0.248], ["H", 0.6667, 0.6667, 0.248], ["H", 0.6667, 0.1667, 0.248], ["H", 0.8333, 0.5, 0.248], ["H", 0.0, 0.8333, 0.248], ["H", 1.0, 0.3333, 0.248], ["O", 0.3081, 0.3306, 0.9243], ["O", 0.4707, 0.9705, 0.7533], ["O", 0.9757, 0.1624, 0.9211], ["Ga", 0.7795, 0.4618, 0.7574], ["Zr", 0.0682, 0.5978, 0.8917], ["Ga", 0.0199, 0.6835, 0.7778], ["Ga", 0.14, 0.1745, 0.9129], ["O", 0.6539, 0.2066, 0.8024], ["O", 0.5224, 0.6076, 0.6942], ["O", 0.9149, 0.407, 0.7594], ["Zr", 0.6051, 0.0877, 0.7153], ["Ga", 0.0011, 0.3226, 0.9419], ["O", 0.8247, 0.6576, 0.6143], ["Ga", 0.2338, 0.1463, 0.8497], ["O", 0.1647, 0.1505, 0.6599], ["O", 0.4855, 0.9772, 0.6146], ["O", 0.4476, 0.1333, 0.7106], ["Ga", 0.8451, 0.265, 0.7888], ["Ga", 0.4719, 0.2785, 0.7361], ["O", 0.1671, 0.8928, 0.7546], ["O", 0.85, 0.546, 0.7951], ["O", 0.4269, 0.2725, 0.851], ["O", 0.8043, 0.2081, 0.7104], ["O", 0.8498, 0.5026, 0.907], ["O", 0.2037, 0.9671, 0.8604], ["Ga", 0.7733, 0.9266, 0.699], ["O", 0.48, 0.4795, 0.9633], ["O", 0.0988, 0.8217, 0.8047], ["O", 0.5696, 0.8874, 0.9158], ["O", 0.3727, 0.0346, 0.8115], ["O", 0.0022, 0.3322, 0.6615], ["O", 0.5422, 0.353, 0.9066], ["Ga", 0.6519, 0.6068, 0.7148], ["O", 0.8356, 0.1422, 0.6166], ["Ga", 0.5101, 0.8389, 0.9502], ["Ga", 0.8956, 0.3593, 0.6884], ["O", 0.9628, 0.961, 0.963], ["O", 0.5487, 0.8024, 0.8681], ["Zr", 0.4064, 0.6988, 0.6918], ["Zr", 0.8723, 0.5475, 0.6373], ["O", 0.1696, 0.8696, 0.9633], ["O", 0.172, 0.8509, 0.6119], ["Ga", 0.6994, 0.472, 0.8852], ["Ga", 0.8373, 0.9943, 0.9411], ["O", 0.3859, 0.1895, 0.7689], ["Ga", 0.8834, 0.4787, 0.829], ["O", 0.2883, 0.7979, 0.7086], ["O", 0.6753, 0.8702, 0.9649], ["O", 0.4469, 0.5901, 0.9121], ["Ga", 0.4894, 0.3391, 0.9429], ["Zr", 0.9885, 0.1533, 0.6428], ["Ga", 0.3397, 0.0006, 0.9484], ["O", 0.3243, 0.2774, 0.7145], ["O", 0.0092, 0.5041, 0.6174], ["O", 0.9557, 0.4535, 0.9615], ["O", 0.1593, 0.3353, 0.6184], ["Zr", 0.5475, 0.1932, 0.8396], ["O", 0.1335, 0.0087, 0.9201], ["O", 0.4727, 0.9711, 0.9654], ["O", 0.4764, 0.4833, 0.6151], ["Zr", 0.315, 0.8215, 0.6361], ["Zr", 0.2813, 0.0979, 0.6873], ["O", 0.2198, 0.6481, 0.6647], ["O", 0.7988, 0.7754, 0.7096], ["Ga", 0.2005, 0.9249, 0.8965], ["O", 0.9336, 0.0305, 0.718], ["O", 0.1644, 0.6559, 0.7625], ["O", 0.2736, 0.7577, 0.8765], ["Zr", 0.2015, 0.039, 0.7877], ["O", 0.5183, 0.0468, 0.8635], ["Ga", 0.2895, 0.8304, 0.7461], ["O", 0.2768, 0.9699, 0.6565], ["Zr", 0.6509, 0.9804, 0.6381], ["Ga", 0.6256, 0.7463, 0.8981], ["Ga", 0.8323, 0.4986, 0.9451], ["O", 0.4791, 0.8266, 0.658], ["O", 0.0957, 0.3225, 0.7333], ["O", 0.4562, 0.2745, 0.6629], ["O", 0.6862, 0.3432, 0.6192], ["O", 0.8184, 0.003, 0.6639], ["O", 0.3161, 0.1758, 0.6136], ["Ga", 0.1766, 0.0084, 0.6287], ["Zr", 0.4059, 0.4228, 0.8843], ["O", 0.028, 0.6204, 0.8504], ["Zr", 0.3515, 0.3481, 0.6406], ["O", 0.0548, 0.0435, 0.7618], ["O", 0.7975, 0.8486, 0.9158], ["O", 0.6569, 0.8474, 0.6137], ["O", 0.3646, 0.6688, 0.9621], ["Ga", 0.1142, 0.6942, 0.6903], ["O", 0.5967, 0.8945, 0.7084], ["O", 0.3373, 0.7454, 0.8221], ["O", 0.7223, 0.3909, 0.8526], ["O", 0.6333, 0.2561, 0.7485], ["O", 0.3696, 0.9767, 0.9125], ["O", 0.8741, 0.6707, 0.9603], ["O", 0.9956, 0.6867, 0.6643], ["O", 0.0185, 0.0153, 0.6159], ["O", 0.0798, 0.4557, 0.9124], ["Ga", 0.1534, 0.4878, 0.6398], ["O", 0.375, 0.1712, 0.9623], ["O", 0.2894, 0.6477, 0.6147], ["O", 0.016, 0.5207, 0.7081], ["O", 0.8508, 0.1618, 0.9617], ["O", 0.2859, 0.5624, 0.7226], ["O", 0.6239, 0.4707, 0.7381], ["O", 0.6108, 0.1092, 0.6687], ["Ga", 0.9719, 0.1485, 0.7477], ["O", 0.6619, 0.3694, 0.9607], ["Ga", 0.3423, 0.502, 0.9439], ["Ga", 0.5095, 0.1173, 0.7776], ["Ga", 0.252, 0.3921, 0.7083], ["Zr", 0.2243, 0.8218, 0.8349], ["O", 0.0659, 0.7561, 0.9122], ["Ga", 0.0924, 0.4912, 0.7406], ["Zr", 0.9937, 0.8819, 0.733], ["O", 0.2821, 0.4461, 0.6694], ["O", 0.1501, 0.1188, 0.8173], ["O", 0.1686, 0.3826, 0.9629], ["O", 0.3364, 0.5009, 0.8563], ["O", 0.2021, 0.2313, 0.8779], ["O", 0.6273, 0.5872, 0.878], ["O", 0.8322, 0.12, 0.7698], ["Ga", 0.4677, 0.9036, 0.8879], ["Ga", 0.3957, 0.6773, 0.8493], ["O", 0.1179, 0.9229, 0.702], ["Ga", 0.0062, 0.8423, 0.942], ["Ga", 0.6115, 0.2617, 0.6536], ["O", 0.7729, 0.407, 0.6709], ["O", 0.9365, 0.3558, 0.819], ["O", 0.9051, 0.6707, 0.7477]]}, "structure_after_r2scan": {"lattice_angstrom": [[9.567, 5.524, 0.0], [-9.567, 5.524, 0.0], [0.0, 0.0, 48.576]], "sites_fractional": [["Ga", 0.9999, 0.4999, 0.5778], ["Ga", 0.1631, 0.8321, 0.5745], ["Ga", 0.9976, 0.9988, 0.5774], ["Ga", 0.1661, 0.3326, 0.5785], ["Ga", 0.3284, 0.6622, 0.5769], ["Ga", 0.3335, 0.1694, 0.5762], ["Ga", 0.4997, 0.5002, 0.5783], ["Ga", 0.6634, 0.8299, 0.577], ["Ga", 0.496, 0.9956, 0.5766], ["Ga", 0.6658, 0.3319, 0.5806], ["Ga", 0.8298, 0.666, 0.5774], ["Ga", 0.832, 0.1623, 0.5786], ["N", 0.1629, 0.6646, 0.5634], ["N", 0.3332, 0.0017, 0.5636], ["N", 0.1641, 0.1674, 0.5641], ["N", 0.3308, 0.4971, 0.5646], ["N", 0.4949, 0.8288, 0.5638], ["N", 0.5033, 0.3343, 0.565], ["N", 0.6637, 0.6644, 0.5642], ["N", 0.8322, 0.9983, 0.5642], ["N", 0.6659, 0.1652, 0.566], ["N", 0.8315, 0.4968, 0.5653], ["N", 0.996, 0.833, 0.5638], ["N", 0.9984, 0.3313, 0.5657], ["Ga", 0.1661, 0.6659, 0.5237], ["Ga", 0.334, 0.0008, 0.5237], ["Ga", 0.1661, 0.1671, 0.5241], ["Ga", 0.3331, 0.4994, 0.5244], ["Ga", 0.4993, 0.8325, 0.524], ["Ga", 0.5015, 0.334, 0.5247], ["Ga", 0.6661, 0.6662, 0.5242], ["Ga", 0.8334, 0.9999, 0.5243], ["Ga", 0.667, 0.1673, 0.525], ["Ga", 0.8328, 0.4992, 0.5248], ["Ga", 0.9988, 0.8334, 0.5239], ["Ga", 0.9999, 0.333, 0.5248], ["N", 0.0, 0.5, 0.511], ["N", 0.1667, 0.8333, 0.511], ["N", 0.0, 0.0, 0.511], ["N", 0.1667, 0.3333, 0.511], ["N", 0.3333, 0.6667, 0.511], ["N", 0.3333, 0.1667, 0.511], ["N", 0.5, 0.5, 0.511], ["N", 0.6667, 0.8333, 0.511], ["N", 0.5, 0.0, 0.511], ["N", 0.6667, 0.3333, 0.511], ["N", 0.8333, 0.6667, 0.511], ["N", 0.8333, 0.1667, 0.511], ["Ga", 0.0, 0.5, 0.4707], ["Ga", 0.1667, 0.8333, 0.4707], ["Ga", 0.0, 0.0, 0.4707], ["Ga", 0.1667, 0.3333, 0.4707], ["Ga", 0.3333, 0.6667, 0.4707], ["Ga", 0.3333, 0.1667, 0.4707], ["Ga", 0.5, 0.5, 0.4707], ["Ga", 0.6667, 0.8333, 0.4707], ["Ga", 0.5, 0.0, 0.4707], ["Ga", 0.6667, 0.3333, 0.4707], ["Ga", 0.8333, 0.6667, 0.4707], ["Ga", 0.8333, 0.1667, 0.4707], ["N", 0.1667, 0.6667, 0.4575], ["N", 0.3333, 1.0, 0.4575], ["N", 0.1667, 0.1667, 0.4575], ["N", 0.3333, 0.5, 0.4575], ["N", 0.5, 0.8333, 0.4575], ["N", 0.5, 0.3333, 0.4575], ["N", 0.6667, 0.6667, 0.4575], ["N", 0.8333, 1.0, 0.4575], ["N", 0.6667, 0.1667, 0.4575], ["N", 0.8333, 0.5, 0.4575], ["N", 0.0, 0.8333, 0.4575], ["N", 1.0, 0.3333, 0.4575], ["Ga", 0.1667, 0.6667, 0.4172], ["Ga", 0.3333, 1.0, 0.4172], ["Ga", 0.1667, 0.1667, 0.4172], ["Ga", 0.3333, 0.5, 0.4172], ["Ga", 0.5, 0.8333, 0.4172], ["Ga", 0.5, 0.3333, 0.4172], ["Ga", 0.6667, 0.6667, 0.4172], ["Ga", 0.8333, 1.0, 0.4172], ["Ga", 0.6667, 0.1667, 0.4172], ["Ga", 0.8333, 0.5, 0.4172], ["Ga", 0.0, 0.8333, 0.4172], ["Ga", 1.0, 0.3333, 0.4172], ["N", 0.0, 0.5, 0.404], ["N", 0.1667, 0.8333, 0.404], ["N", 0.0, 0.0, 0.404], ["N", 0.1667, 0.3333, 0.404], ["N", 0.3333, 0.6667, 0.404], ["N", 0.3333, 0.1667, 0.404], ["N", 0.5, 0.5, 0.404], ["N", 0.6667, 0.8333, 0.404], ["N", 0.5, 0.0, 0.404], ["N", 0.6667, 0.3333, 0.404], ["N", 0.8333, 0.6667, 0.404], ["N", 0.8333, 0.1667, 0.404], ["Ga", 0.0, 0.5, 0.3637], ["Ga", 0.1667, 0.8333, 0.3637], ["Ga", 0.0, 0.0, 0.3637], ["Ga", 0.1667, 0.3333, 0.3637], ["Ga", 0.3333, 0.6667, 0.3637], ["Ga", 0.3333, 0.1667, 0.3637], ["Ga", 0.5, 0.5, 0.3637], ["Ga", 0.6667, 0.8333, 0.3637], ["Ga", 0.5, 0.0, 0.3637], ["Ga", 0.6667, 0.3333, 0.3637], ["Ga", 0.8333, 0.6667, 0.3637], ["Ga", 0.8333, 0.1667, 0.3637], ["N", 0.1667, 0.6667, 0.3506], ["N", 0.3333, 1.0, 0.3506], ["N", 0.1667, 0.1667, 0.3506], ["N", 0.3333, 0.5, 0.3506], ["N", 0.5, 0.8333, 0.3506], ["N", 0.5, 0.3333, 0.3506], ["N", 0.6667, 0.6667, 0.3506], ["N", 0.8333, 1.0, 0.3506], ["N", 0.6667, 0.1667, 0.3506], ["N", 0.8333, 0.5, 0.3506], ["N", 0.0, 0.8333, 0.3506], ["N", 1.0, 0.3333, 0.3506], ["H", 0.3333, 1.0, 0.3296], ["H", 0.1667, 0.1667, 0.3296], ["H", 0.3333, 0.5, 0.3296], ["H", 0.5, 0.8333, 0.3296], ["H", 0.6667, 0.6667, 0.3296], ["H", 0.6667, 0.1667, 0.3296], ["H", 0.8333, 0.5, 0.3296], ["H", 0.0, 0.8333, 0.3296], ["H", 1.0, 0.3333, 0.3296], ["Ga", 0.9983, 0.4955, 0.9991], ["Ga", 0.167, 0.836, 0.0003], ["Ga", 0.9993, 0.999, 0.9999], ["Ga", 0.1685, 0.3386, 0.9998], ["Ga", 0.3365, 0.6663, 1.0], ["Ga", 0.3383, 0.1694, 0.0003], ["Ga", 0.5021, 0.5012, 0.0007], ["Ga", 0.6732, 0.8392, 0.0016], ["Ga", 0.5007, 0.9999, 0.0026], ["Ga", 0.6675, 0.3371, 0.999], ["Ga", 0.8396, 0.6704, 0.9986], ["Ga", 0.8358, 0.1668, 0.999], ["N", 0.1671, 0.6661, 0.0114], ["N", 0.3337, 0.0017, 0.0141], ["N", 0.1692, 0.1691, 0.0114], ["N", 0.336, 0.5016, 0.0138], ["N", 0.5014, 0.8326, 0.0142], ["N", 0.5027, 0.3351, 0.0137], ["N", 0.6717, 0.6688, 0.0121], ["N", 0.8381, 0.0046, 0.0144], ["N", 0.6692, 0.1705, 0.0121], ["N", 0.8349, 0.502, 0.0126], ["N", 0.0012, 0.8342, 0.0137], ["N", 0.0008, 0.3334, 0.0135], ["Ga", 0.1665, 0.6663, 0.0526], ["Ga", 0.3329, 0.0002, 0.0538], ["Ga", 0.1668, 0.1671, 0.0527], ["Ga", 0.3335, 0.5001, 0.0536], ["Ga", 0.4999, 0.8327, 0.0539], ["Ga", 0.5007, 0.3335, 0.0535], ["Ga", 0.6679, 0.6669, 0.053], ["Ga", 0.8344, 0.0013, 0.0538], ["Ga", 0.668, 0.1682, 0.0529], ["Ga", 0.8336, 0.5005, 0.0529], ["Ga", 0.9996, 0.8332, 0.0534], ["Ga", 0.9999, 0.3332, 0.0532], ["N", 0.0, 0.5, 0.0666], ["N", 0.1667, 0.8333, 0.0666], ["N", 0.0, 0.0, 0.0666], ["N", 0.1667, 0.3333, 0.0666], ["N", 0.3333, 0.6667, 0.0666], ["N", 0.3333, 0.1667, 0.0666], ["N", 0.5, 0.5, 0.0666], ["N", 0.6667, 0.8333, 0.0666], ["N", 0.5, 0.0, 0.0666], ["N", 0.6667, 0.3333, 0.0666], ["N", 0.8333, 0.6667, 0.0666], ["N", 0.8333, 0.1667, 0.0666], ["Ga", 0.0, 0.5, 0.1069], ["Ga", 0.1667, 0.8333, 0.1069], ["Ga", 0.0, 0.0, 0.1069], ["Ga", 0.1667, 0.3333, 0.1069], ["Ga", 0.3333, 0.6667, 0.1069], ["Ga", 0.3333, 0.1667, 0.1069], ["Ga", 0.5, 0.5, 0.1069], ["Ga", 0.6667, 0.8333, 0.1069], ["Ga", 0.5, 0.0, 0.1069], ["Ga", 0.6667, 0.3333, 0.1069], ["Ga", 0.8333, 0.6667, 0.1069], ["Ga", 0.8333, 0.1667, 0.1069], ["N", 0.1667, 0.6667, 0.1201], ["N", 0.3333, 1.0, 0.1201], ["N", 0.1667, 0.1667, 0.1201], ["N", 0.3333, 0.5, 0.1201], ["N", 0.5, 0.8333, 0.1201], ["N", 0.5, 0.3333, 0.1201], ["N", 0.6667, 0.6667, 0.1201], ["N", 0.8333, 1.0, 0.1201], ["N", 0.6667, 0.1667, 0.1201], ["N", 0.8333, 0.5, 0.1201], ["N", 0.0, 0.8333, 0.1201], ["N", 1.0, 0.3333, 0.1201], ["Ga", 0.1667, 0.6667, 0.1604], ["Ga", 0.3333, 1.0, 0.1604], ["Ga", 0.1667, 0.1667, 0.1604], ["Ga", 0.3333, 0.5, 0.1604], ["Ga", 0.5, 0.8333, 0.1604], ["Ga", 0.5, 0.3333, 0.1604], ["Ga", 0.6667, 0.6667, 0.1604], ["Ga", 0.8333, 1.0, 0.1604], ["Ga", 0.6667, 0.1667, 0.1604], ["Ga", 0.8333, 0.5, 0.1604], ["Ga", 0.0, 0.8333, 0.1604], ["Ga", 1.0, 0.3333, 0.1604], ["N", 0.0, 0.5, 0.1736], ["N", 0.1667, 0.8333, 0.1736], ["N", 0.0, 0.0, 0.1736], ["N", 0.1667, 0.3333, 0.1736], ["N", 0.3333, 0.6667, 0.1736], ["N", 0.3333, 0.1667, 0.1736], ["N", 0.5, 0.5, 0.1736], ["N", 0.6667, 0.8333, 0.1736], ["N", 0.5, 0.0, 0.1736], ["N", 0.6667, 0.3333, 0.1736], ["N", 0.8333, 0.6667, 0.1736], ["N", 0.8333, 0.1667, 0.1736], ["Ga", 0.0, 0.5, 0.2139], ["Ga", 0.1667, 0.8333, 0.2139], ["Ga", 0.0, 0.0, 0.2139], ["Ga", 0.1667, 0.3333, 0.2139], ["Ga", 0.3333, 0.6667, 0.2139], ["Ga", 0.3333, 0.1667, 0.2139], ["Ga", 0.5, 0.5, 0.2139], ["Ga", 0.6667, 0.8333, 0.2139], ["Ga", 0.5, 0.0, 0.2139], ["Ga", 0.6667, 0.3333, 0.2139], ["Ga", 0.8333, 0.6667, 0.2139], ["Ga", 0.8333, 0.1667, 0.2139], ["N", 0.1667, 0.6667, 0.227], ["N", 0.3333, 1.0, 0.227], ["N", 0.1667, 0.1667, 0.227], ["N", 0.3333, 0.5, 0.227], ["N", 0.5, 0.8333, 0.227], ["N", 0.5, 0.3333, 0.227], ["N", 0.6667, 0.6667, 0.227], ["N", 0.8333, 1.0, 0.227], ["N", 0.6667, 0.1667, 0.227], ["N", 0.8333, 0.5, 0.227], ["N", 0.0, 0.8333, 0.227], ["N", 1.0, 0.3333, 0.227], ["H", 0.3333, 1.0, 0.248], ["H", 0.1667, 0.1667, 0.248], ["H", 0.3333, 0.5, 0.248], ["H", 0.5, 0.8333, 0.248], ["H", 0.6667, 0.6667, 0.248], ["H", 0.6667, 0.1667, 0.248], ["H", 0.8333, 0.5, 0.248], ["H", 0.0, 0.8333, 0.248], ["H", 1.0, 0.3333, 0.248], ["O", 0.3119, 0.3314, 0.9239], ["O", 0.4723, 0.9606, 0.7527], ["O", 0.9801, 0.1658, 0.9206], ["Ga", 0.7859, 0.4552, 0.7579], ["Zr", 0.0712, 0.5999, 0.8921], ["Ga", 0.0271, 0.6804, 0.7782], ["Ga", 0.1435, 0.1768, 0.912], ["O", 0.6572, 0.2004, 0.8023], ["O", 0.5277, 0.6023, 0.6957], ["O", 0.9177, 0.396, 0.76], ["Zr", 0.6057, 0.0781, 0.7148], ["Ga", 0.006, 0.3258, 0.9418], ["O", 0.8268, 0.6575, 0.6146], ["Ga", 0.2413, 0.1477, 0.8493], ["O", 0.1662, 0.149, 0.6601], ["O", 0.4865, 0.9724, 0.6149], ["O", 0.4515, 0.1273, 0.7099], ["Ga", 0.8484, 0.2575, 0.7898], ["Ga", 0.4785, 0.2703, 0.7364], ["O", 0.167, 0.8796, 0.7547], ["O", 0.858, 0.5401, 0.7955], ["O", 0.4351, 0.2669, 0.851], ["O", 0.8045, 0.1974, 0.7098], ["O", 0.8544, 0.4999, 0.9075], ["O", 0.207, 0.968, 0.8599], ["Ga", 0.7733, 0.9166, 0.6992], ["O", 0.4811, 0.4794, 0.9631], ["O", 0.108, 0.8164, 0.8055], ["O", 0.5722, 0.8855, 0.9155], ["O", 0.3781, 0.0255, 0.8115], ["O", 0.0041, 0.3305, 0.6612], ["O", 0.5468, 0.3537, 0.9065], ["Ga", 0.6575, 0.5995, 0.7159], ["O", 0.8351, 0.1379, 0.617], ["Ga", 0.5126, 0.8407, 0.95], ["Ga", 0.8943, 0.351, 0.6884], ["O", 0.9675, 0.9658, 0.9628], ["O", 0.5554, 0.7999, 0.8682], ["Zr", 0.4058, 0.6852, 0.6915], ["Zr", 0.8702, 0.5451, 0.6378], ["O", 0.1688, 0.8712, 0.963], ["O", 0.1727, 0.8491, 0.6122], ["Ga", 0.7066, 0.471, 0.8854], ["Ga", 0.8424, 0.9993, 0.9413], ["O", 0.3896, 0.1771, 0.7685], ["Ga", 0.8914, 0.4756, 0.8297], ["O", 0.2882, 0.7883, 0.708], ["O", 0.6785, 0.8753, 0.9648], ["O", 0.4511, 0.589, 0.9113], ["Ga", 0.4919, 0.3394, 0.943], ["Zr", 0.9892, 0.1503, 0.6433], ["Ga", 0.3395, 0.001, 0.9481], ["O", 0.3298, 0.2719, 0.7154], ["O", 0.0041, 0.5012, 0.617], ["O", 0.9595, 0.4559, 0.9616], ["O", 0.1604, 0.336, 0.6186], ["Zr", 0.5572, 0.1915, 0.8398], ["O", 0.138, 0.0117, 0.9193], ["O", 0.4714, 0.9696, 0.9652], ["O", 0.476, 0.4828, 0.6154], ["Zr", 0.3158, 0.8201, 0.6367], ["Zr", 0.284, 0.0966, 0.6878], ["O", 0.2183, 0.638, 0.6641], ["O", 0.8034, 0.7665, 0.709], ["Ga", 0.204, 0.9241, 0.8959], ["O", 0.9282, 0.0182, 0.7196], ["O", 0.1671, 0.6464, 0.7626], ["O", 0.2718, 0.7663, 0.8778], ["Zr", 0.2063, 0.0306, 0.7878], ["O", 0.5179, 0.0371, 0.8624], ["Ga", 0.2912, 0.8199, 0.7457], ["O", 0.2789, 0.9685, 0.6567], ["Zr", 0.6514, 0.9724, 0.6386], ["Ga", 0.6331, 0.7464, 0.8986], ["Ga", 0.8357, 0.5005, 0.9454], ["O", 0.478, 0.8185, 0.658], ["O", 0.0983, 0.3123, 0.7339], ["O", 0.459, 0.274, 0.6629], ["O", 0.6859, 0.3429, 0.6192], ["O", 0.8206, 0.9983, 0.6643], ["O", 0.3166, 0.1744, 0.6139], ["Ga", 0.1778, 0.007, 0.6291], ["Zr", 0.4148, 0.4224, 0.8842], ["O", 0.0341, 0.6163, 0.8508], ["Zr", 0.3533, 0.3478, 0.6413], ["O", 0.0581, 0.0332, 0.7622], ["O", 0.8044, 0.8507, 0.9166], ["O", 0.6572, 0.8414, 0.6137], ["O", 0.3686, 0.6692, 0.9618], ["Ga", 0.1139, 0.6796, 0.6904], ["O", 0.5965, 0.885, 0.7079], ["O", 0.3485, 0.7426, 0.8225], ["O", 0.7293, 0.3876, 0.8532], ["O", 0.6371, 0.2457, 0.7482], ["O", 0.3736, 0.9797, 0.9124], ["O", 0.8751, 0.6725, 0.9602], ["O", 0.9974, 0.6815, 0.6649], ["O", 0.0203, 0.0153, 0.6159], ["O", 0.091, 0.4615, 0.9129], ["Ga", 0.1471, 0.4855, 0.6381], ["O", 0.3776, 0.172, 0.9623], ["O", 0.2867, 0.6475, 0.6142], ["O", 0.0149, 0.5097, 0.7087], ["O", 0.8558, 0.1654, 0.9616], ["O", 0.2864, 0.5552, 0.7229], ["O", 0.6284, 0.4629, 0.739], ["O", 0.6105, 0.1034, 0.6679], ["Ga", 0.9752, 0.1389, 0.7491], ["O", 0.6645, 0.3712, 0.9608], ["Ga", 0.3443, 0.5021, 0.9434], ["Ga", 0.5131, 0.1062, 0.7776], ["Ga", 0.255, 0.3843, 0.7094], ["Zr", 0.2401, 0.8254, 0.8355], ["O", 0.0636, 0.7577, 0.9118], ["Ga", 0.0938, 0.4807, 0.7412], ["Zr", 0.9943, 0.873, 0.7333], ["O", 0.2902, 0.4423, 0.6712], ["O", 0.1636, 0.1226, 0.8163], ["O", 0.1719, 0.3826, 0.9628], ["O", 0.3675, 0.4992, 0.8519], ["O", 0.2103, 0.2364, 0.8771], ["O", 0.6393, 0.5899, 0.8788], ["O", 0.8388, 0.1119, 0.7719], ["Ga", 0.4676, 0.8982, 0.8878], ["Ga", 0.426, 0.6748, 0.8453], ["O", 0.1214, 0.9252, 0.7025], ["Ga", 0.0051, 0.8449, 0.941], ["Ga", 0.6115, 0.2571, 0.6534], ["O", 0.7728, 0.4009, 0.6712], ["O", 0.9364, 0.3458, 0.8206], ["O", 0.9077, 0.6614, 0.748]]}, "definitions": "The barrier for holes is the channel's valence edge less the insulator's, and that for electrons is the insulator's conduction edge less the channel's. By our own rule, the glass's valence edge passes over one filled level for every 20 anions, which in oxides usually puts it 0.2 to 0.7 eV under the highest, and with nitrogen can put it further. Its conduction edge passes over up to as many empty levels that are spread over fewer than ten atoms.", "run_times": ["r²SCAN and HSE06 on the channel's crystal (4 atoms): 11 s on 16 vCPUs (Intel Xeon).", "melt, quench and vibrations of the glass with PET-MAD, 6 runs (114 atoms): 2,698 to 2,878 s each on 4 vCPUs (AMD EPYC).", "r²SCAN relaxation of the glass in the DFT code, 6 runs (114 atoms): 90 to 799 s each on 16 vCPUs (AMD EPYC, Intel Xeon).", "levels of the glass in the DFT code, once with HSE06 and twice with dielectric-dependent PBE0, 6 runs (114 atoms): 331 to 737 s each on 16 vCPUs (AMD EPYC, Intel Xeon).", "melt and quench of the insulator on the channel with PET-MAD, 10 runs (299 atoms): 1,353 to 1,959 s each on 16 vCPUs (AMD EPYC).", "r²SCAN relaxation of the stack in the DFT code, 10 runs (389 atoms): 362 to 1,018 s each on 16 vCPUs (Intel Xeon)."]}